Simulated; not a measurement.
{"material": "amorphous Si₈₃La₁₀Al₇ oxynitride with 62% N", "nominal_atomic_percent": {"Al": 2.84, "La": 4.06, "N": 36.82, "O": 22.56, "Si": 33.71}, "how_its_cells_were_made": "The learned potential PET-MAD-S 1.6 cooled 6 melts of about 100 atoms (starting temperature 3700 to 4100 K) at 80 to 90 K/ps, with its pressure corrected to DFT's, to 45% of their starting temperature, and then to 300 K in a few ps. VASP, in r²SCAN+rVV10 without spin, then relaxed each glass's atoms and volume at 0 K. Springs kept the hot anions from pairing. So fast a quench leaves more disorder than a real glass has, and the composition may really crystallise or unmix.", "cell": "Number 3 of 6. One cell's values scatter about the glass's.", "atoms_in_the_cell": {"Al": 3, "La": 4, "N": 37, "O": 23, "Si": 34}, "structure": {"method": "A learned potential's quench, last relaxed in r²SCAN+rVV10 by our DFT code.", "cubic_cell_side_angstrom": 10.545, "positions_angstrom": {"Al": [[5.24, 9.55, 4.14], [7.36, 1.74, 1.32], [5.38, 2.31, 8.57]], "La": [[1.47, 10.3, 5.14], [1.47, 2.54, 2.05], [9.04, 7.57, 3.6], [8.96, 7.62, 10.3]], "N": [[3.26, 6.03, 7.42], [6.88, 2.22, 9.88], [1.22, 3.86, 6.77], [6.17, 5.37, 6.68], [6.82, 5.23, 9.33], [4.21, 8.63, 8.07], [9.02, 9.01, 7.59], [0.76, 0.16, 2.68], [6.52, 10.12, 8.53], [1.75, 5.96, 4.67], [0.41, 0.91, 7.06], [8.1, 3.6, 2.4], [2.34, 8.9, 1.1], [6.61, 5.84, 3.8], [4.4, 3.89, 8.34], [8.28, 1.01, 6.27], [10.35, 8.07, 5.45], [8.84, 10.05, 3.81], [0.58, 6.5, 7.19], [5.66, 2.22, 1.97], [10.01, 4.63, 4.31], [4.31, 2.06, 4.47], [4.26, 0.94, 9.01], [5.77, 2.07, 6.8], [6.07, 8.46, 2.79], [2.44, 8.4, 5.99], [4.15, 10.45, 2.81], [4.14, 6.25, 10.04], [4.74, 9.44, 0.22], [7.22, 10.37, 0.67], [7.65, 3.57, 5.13], [6.66, 7.56, 0.23], [8.53, 5.93, 1.55], [4.39, 10.24, 5.72], [5.8, 4.94, 1.27], [3.62, 3.3, 0.21], [1.9, 6.19, 1.59]], "O": [[2.77, 0.89, 0.69], [1.92, 3.3, 4.33], [3.92, 6.7, 3.17], [9.82, 2.01, 3.88], [2.08, 7.53, 9.48], [6.4, 0.53, 4.06], [2.88, 1.7, 6.59], [7.07, 9.28, 5.76], [8.0, 3.35, 7.76], [1.87, 4.83, 9.27], [8.32, 6.44, 5.76], [0.22, 4.08, 1.42], [9.09, 1.35, 1.56], [8.94, 0.67, 8.99], [1.49, 8.18, 3.39], [4.08, 4.49, 5.46], [1.83, 2.18, 9.01], [10.15, 8.5, 1.54], [3.73, 3.93, 2.75], [6.63, 7.64, 7.79], [8.98, 3.91, 10.23], [8.77, 6.4, 8.1], [5.01, 7.89, 5.11]], "Si": [[7.45, 0.49, 9.65], [3.47, 7.21, 8.64], [3.47, 4.59, 9.59], [4.0, 8.72, 6.33], [5.88, 6.09, 10.52], [4.88, 9.89, 9.09], [3.56, 3.52, 4.32], [4.77, 3.59, 1.51], [7.77, 0.01, 4.96], [7.21, 5.25, 5.34], [0.92, 4.46, 5.06], [0.99, 9.13, 2.1], [4.52, 4.9, 6.97], [1.6, 5.26, 7.7], [4.41, 1.35, 6.05], [3.13, 1.78, 9.9], [9.24, 4.4, 1.24], [7.39, 2.49, 6.47], [2.48, 7.27, 0.51], [5.09, 1.28, 3.21], [7.3, 9.07, 7.41], [2.26, 6.65, 3.16], [1.49, 2.18, 7.38], [9.67, 0.64, 2.9], [7.18, 5.12, 2.3], [7.68, 3.68, 9.32], [3.56, 10.06, 1.26], [5.4, 7.12, 3.64], [8.95, 3.41, 3.97], [6.21, 8.97, 1.06], [9.45, 0.29, 7.46], [1.27, 7.24, 5.76], [7.14, 6.12, 7.9], [9.58, 7.31, 6.82]]}}, "density": {"method": "The volume that VASP's r²SCAN+rVV10 gave after the learned potential's quench.", "known_error": "It was 4% from the measured density (root mean square) in 45 oxide glasses and dense films.", "g_per_cm3": 3.51}, "thermal_conductivity": {"method": "Calculated by the harmonic theory of Allen and Feldman, in r²SCAN+rVV10 without spin, by our plane-wave PAW DFT code. That relaxed the cell's atoms again at its volume, to 0.003 eV/Å, and found its force constants by perturbation theory, at 500 eV and Γ. They were interpolated to 4×4×4 wavevectors, with the long-ranged forces of the Born charges. A mode's diffusivity sums its couplings to the others by the heat flux, and we gave that sum's delta function a Gaussian's standard deviation of 1.6 meV, which is four spacings of the lower half of the modes. The modes have Bose–Einstein statistics, and the structure is frozen at every temperature. Anharmonicity, the long free paths of sound waves, any electrons' heat and a film's interfaces are left out.", "known_error": "It usually reads low, and it failed its check on films. For about 55 bulk oxide glasses at room temperature, it gave a median 0.8 of the measured value, and 0.65 to 1.1 for eight in ten. About a quarter of those were measured as diffusivities, which we multiplied by our own heat capacities. For 19 oxide and nitride films the median was 0.8 too, but that range was 0.5 to 1.6, and it predicted the changes between one laboratory's films no better than assuming none. In–Zn and In–Ga–Zn oxides read 0.45 to 0.75, and no oxide of Hf or Zr could be checked. Other temperatures are nearly unchecked, and the cold values can be much lower still, as Si₃N₄'s was at 100 K.", "at_300_k_w_per_m_k": 1.12, "along_x_y_and_z_at_300_k_w_per_m_k": [0.991, 1.14, 1.22], "by_temperature_w_per_m_k": {"100 K": 0.413, "150 K": 0.665, "200 K": 0.861, "250 K": 1.01, "300 K": 1.12, "400 K": 1.27, "500 K": 1.36, "600 K": 1.42}}, "dielectric_response": {"method": "Perturbation theory in r²SCAN+rVV10 by our DFT code, on a shifted 2×2×2 mesh, with the ions' part from the harmonic modes at Γ. One soft mode can dominate that part in a cell.", "known_error": "These weren't themselves checked against measurements. In 356 oxide cells both constants were a median 2% above those of a method in VASP, whose static constant erred by about 25% against measured oxides. That one was 1.6 to 1.8 times too high for five of nine films with much La or Zr, and only 0.4 to 0.6 of the four highest measured constants, those of Nb₂O₅, SrTa₂O₆, LaLuO₃ and a bismuth borate.", "electronic_dielectric_constant": 3.76, "static_dielectric_constant": 11.1, "mean_born_charges_e": {"Al": 2.81, "La": 4.03, "N": -2.42, "O": -2.07, "Si": 3.31}}, "run_times": ["r²SCAN+rVV10 relaxation, perturbation theory with a field and Allen–Feldman sums in our DFT code (101 atoms): 391 s on 16 vCPUs (AMD EPYC)."]}